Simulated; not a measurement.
{"formula": "NiPd8Al2", "space_group": "Immm", "property": "plasma frequency and Fermi velocity", "method": {"name": "r²SCAN", "program": "The DFT code and BoltzTraP2 26.3.1", "known_error": "In our tests on 28 metals, its plasma frequencies missed the measured ones by 13% in the median and were mostly too high, most of all in the magnets Fe and FeSn, at 1.7 and 2.6 times the measured."}, "notes": ["BoltzTraP2 interpolated the bands from 12302 irreducible k-points. The sums over the Fermi surface are at 300 K, without spin–orbit coupling, averaged over magnetic domains. The plasma frequency is Drude's, unscreened. All electrons are taken to have one mean free path λ, which isn't calculated. Correlations that make electrons heavier are left out.", "These are the figures of the magnetic order that is given, and can change much with that order.", "The remaining notes are on the crystal's structure and ground state.", "r²SCAN can give a metal moments that are too large, or that the real one lacks, and can choose the wrong order."], "caution": "The crystal's structure or ground state is in some doubt; see the notes after the results.", "structure": {"cell": {"a": 4.053, "b": 6.913, "c": 11.5}, "sites": [["Ni", "2a", 0, 0, 0], ["Pd", "4h", 0, 0.1914, 0.5], ["Pd", "4j", 0.5, 0, 0.1428], ["Pd", "8l", 0, 0.2799, 0.1588], ["Al", "4i", 0, 0, 0.3039]], "relaxed_in": "r²SCAN", "starting_structure": "a calculated one from the Alexandria database"}, "values": {"plasma_frequency_eV": 3.13, "rms_fermi_velocity_1e5_m_per_s": 3.27, "resistivity_times_mean_free_path_1e-16_ohm_m2": 18.9, "lowest_plasma_frequency_eV": 2.91, "highest_plasma_frequency_eV": 3.28, "resistivity_times_mean_free_path_along_best_axis_1e-16_ohm_m2": 18.3, "resistivity_times_mean_free_path_along_worst_axis_1e-16_ohm_m2": 20.4}, "ground_state": {"method": "r²SCAN", "program": "dft", "energy_above_hull_meV_per_atom": 58, "magnetic_order": "antiferromagnetic"}, "notes_on_the_results": {"notes": ["The plasma frequency is 3.28 eV along b, 3.19 along a and 2.91 along c, with a root mean square of 3.13. On their own k-mesh, these sums have 0.51 states per eV and atom at the Fermi level.", "The resistivity times λ is 18.3 × 10⁻¹⁶ Ω m² along a, 18.3 along b and 20.4 along c, with a harmonic mean of 18.9.", "The remaining notes are on the crystal's structure and ground state.", "In its magnetic order, a distortion shifts atoms by up to 0.01 Å, which is averaged out in the structure that is given."]}, "run_times": {"this_property": ["r²SCAN single point with band energies, 88 runs (22 atoms, 288 k-points, spin-polarised): from 66 s (bands at 160 k-points) to 4.8 min (bands at 246 k-points) on 16 vCPUs, summing to 3.1 h.", "BoltzTraP2, band interpolation and Boltzmann transport, 4 runs (22 atoms): from 7 s (20 bands, 74 irreducible k-points) to 21 s (22 bands, 1,385 irreducible k-points) on 4 vCPUs (AMD EPYC), summing to 44 s.", "BoltzTraP2, band interpolation and Boltzmann transport, 2 runs (22 atoms, 22 bands): 49 s (4,302 irreducible k-points) and 7.5 min (12,302 irreducible k-points) on 32 vCPUs.", "Together these used 55 vCPU-hours."]}}